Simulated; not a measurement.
{"formula": "C7H6BrN3O", "space_group": "P-1", "property": "orbital make-up of the electronic states", "method": {"name": "r²SCAN+rVV10, with Löwdin's projections of the states", "program": "our DFT code", "known_error": "In our tests on 61 crystals, our DFT code and VASP agreed within 0.05 eV on a centre and 1 point on a share nine times in ten, but another choice of orbitals often changes a share by 10 to 60% of itself, and typically moves a centre by 0.1 eV, or by 0.3 for an early metal's d and 0.7 for a metal's p."}, "notes": ["Our DFT code projects the states on free atoms' orbitals, made orthogonal by Löwdin's method, and our own script averages over energy, so counts and shares are approximate.", "A shell's centre is the mean energy of the middle 80% of its filled states, over all its element's atoms, and its marks are the means around their 10% and 90% points. Its count includes its share of the bonds, so a formally empty shell has one too.", "Energies are from the valence-band top, and states are counted down to −12 eV. A shell may have gaps between its marks, so its centre is a mean and needn't be a level. Weight in a distant band can pull a mark far out, and the centre too.", "The shares of the highest filled and the lowest empty state are means over any states that are degenerate with them. Those within 0.3 eV can differ, since a flatter band nearby can outweigh that state.", "The rest of the states lies in shells that aren't named, such as most elements' outer s, or in no orbital, as between the atoms.", "These states are calculated without spin–orbit coupling, which would split Br 4p.", "The remaining notes are on the crystal's structure and ground state.", "In a crystal of molecules, the gap in r²SCAN+rVV10 was typically 35 to 45% narrower than by G₀W₀ in our tests."], "caution": "Some of these results are doubtful; see the notes after them.", "structure": {"cell": {"a": 4.322, "b": 9.426, "c": 10.265, "alpha": 115.71, "beta": 95.29, "gamma": 90.12}, "sites": [["C", "2i", 0.0424, 0.3838, 0.1599], ["C", "2i", 0.0472, 0.4867, 0.7175], ["C", "2i", 0.0819, 0.8061, 0.3976], ["C", "2i", 0.0697, 0.7654, 0.8706], ["C", "2i", 0.2637, 0.7727, 0.772], ["C", "2i", 0.2785, 0.6031, 0.1742], ["C", "2i", 0.3433, 0.6383, 0.6543], ["H", "2i", 0.0098, 0.8689, 0.9636], ["H", "2i", -0.0309, 0.8022, 0.4867], ["H", "2i", 0.0526, 0.1254, 0.6483], ["H", "2i", 0.3157, 0.8602, 0.4378], ["H", "2i", 0.3531, 0.3813, 0.0041], ["H", "2i", 0.4988, 0.646, 0.5801], ["O", "2i", 0.4418, 0.6941, 0.1489], ["N", "2i", 0.1007, 0.6461, 0.2888], ["N", "2i", 0.2398, 0.4423, 0.0954], ["N", "2i", 0.2365, 0.4928, 0.6268], ["Br", "2i", 0.4242, 0.9721, 0.7981]], "relaxed_in": "r²SCAN+rVV10", "starting_structure": "a measured one from the Crystallography Open Database"}, "values": {"filled_shells": {"C 2p": {"electrons_per_atom": 2.6, "centre_eV": -6.03, "lower_mark_eV": -10.3, "upper_mark_eV": -1.8}, "H 1s": {"electrons_per_atom": 0.6, "centre_eV": -6.59, "lower_mark_eV": -10.6, "upper_mark_eV": -3.9}, "O 2p": {"electrons_per_atom": 4.7, "centre_eV": -4.03, "lower_mark_eV": -7.6, "upper_mark_eV": -1.6}, "N 2p": {"electrons_per_atom": 3.5, "centre_eV": -5.57, "lower_mark_eV": -10.8, "upper_mark_eV": -1.4}, "Br 4p": {"electrons_per_atom": 5.0, "centre_eV": -2.93, "lower_mark_eV": -5.8, "upper_mark_eV": -1.5}}, "shares_within_0.3_eV_of_the_valence_band_top_percent": {"C 2p": 59, "N 2p": 18, "O 2p": 14, "Br 4p": 7, "H 1s": 1, "the rest": 1}, "shares_within_0.3_eV_of_the_conduction_band_bottom_percent": {"C 2p": 66, "N 2p": 23, "O 2p": 4, "Br 4p": 1, "the rest": 5}, "shares_of_the_highest_filled_state_percent": {"C 2p": 59, "N 2p": 18, "O 2p": 14, "Br 4p": 6, "H 1s": 1, "the rest": 1}, "shares_of_the_lowest_empty_state_percent": {"C 2p": 66, "N 2p": 23, "O 2p": 4, "the rest": 6}}, "ground_state": {"method": "r²SCAN+rVV10", "program": "our DFT code", "energy_above_hull_meV_per_atom": 230, "magnetic_order": "none"}, "notes_on_the_results": {"notes": ["What a shell has below the lowest energy that is counted, as in the 2s bands of N, O and F, is left out, so its count can be short. That limit may run through a band here, so the marks and centres of C 2p, H 1s and N 2p may depend on it.", "The remaining notes are on the crystal's structure and ground state.", "Its volume ends 6% smaller than in the measured structure from which it began. The calculation leaves out thermal and zero-point expansion."]}, "run_times": {"this_property": ["Our DFT code, r²SCAN+rVV10 single point with density of states (36 atoms, 54 k-points, 546-point k-mesh for the density of states): 60 s on 16 vCPUs (AMD EPYC)."]}}